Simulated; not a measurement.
{"formula": "Ca3BN3", "space_group": "P4/mmm", "property": "point defect", "of": {"defect": "Si on B's site"}, "method": {"name": "HSE06 supercell at one k-point, with the atoms held where r²SCAN left them after a search in PBEsol, and corrected for its size", "program": "VASP 6.6.1, with our DFT code for the band gap and the permittivities, and pydefect 0.10.1 for the correction", "known_error": "Twenty donors' levels were 0.13 eV from measured ones on average, but the eight deeper than 0.1 eV were 0.3 off and the worst 1.2."}, "notes": ["Charges from +1 to −3 were calculated, in a supercell of 56 atoms whose images lie 10.0 Å apart. There, at one mean-value k-point, away from Γ, VASP relaxed 13 defect structures with PBEsol, and then, with r²SCAN, the best at each charge that the defect held. A relaxation stops, often at its first step in the second functional, once it is predicted to gain under 4 meV more in the first or 8 meV in the second, and that gain is counted. One that runs out of steps may have up to 50 meV left. The size correction (after Kumagai and Oba) uses a static permittivity of 14.7 to 16.2 by axis.", "Only the nearest neighbours are listed, so longer bonds may be left out."], "caution": "Some of these results are doubtful; see the notes after them.", "structure": {"cell": {"a": 3.548, "c": 8.108}, "sites": [["Ca", "1a", 0, 0, 0], ["Ca", "2h", 0.5, 0.5, 0.2771], ["B", "1b", 0, 0, 0.5], ["N", "1c", 0.5, 0.5, 0], ["N", "2g", 0, 0, 0.334]], "relaxed_in": "r²SCAN", "starting_structure": "a measured one from the Crystallography Open Database"}, "values": {"host_band_gap_eV": 1.33, "stable_charges": null, "transition_levels": [{"charges": "0/-1", "above_valence_band_eV": null, "below_conduction_band_eV": null}]}, "ground_state": {"method": "r²SCAN", "program": "our DFT code", "energy_above_hull_meV_per_atom": 0, "magnetic_order": "none"}, "notes_on_the_results": {"notes": ["VASP then ran HSE06 on three of the defect's structures and on the perfect cell, with the atoms held. Those are the states that were stable in r²SCAN or might become so, and the hybrid hasn't tested any other charge. The valence-band top is the perfect cell's highest level, moved by r²SCAN's step from its k-point to the true top, and the gap of 1.3 eV is HSE06's by our DFT code.", "As the Fermi level rises through the gap, the defect's charge seems to go from 0 to −1. (0/−1) isn't settled, and came out shallow: no deeper state of its hole was found, and a hydrogen-like model with a calculated band mass of 0.88 free-electron masses binds it by roughly 0.049 eV. No positive state was found to be stable in the gap.", "Counting from the valence-band top, the study from r²SCAN's energies, in the same gap, has (0/−1) shallow, about 0.049 eV from the valence-band top by a hydrogen-like model; (−1/−2) at 1.33 eV. Not all of that study's levels are settled.", "At a charge of −1, it has 2 N at 1.66 Å, where B had 2 N at 1.35 Å, and lies 0.5 Å off the site.", "In HSE06 some of the charge is in a band at a charge of 0, so that state is left out.", "These further numbers aren't settled. A state at a charge of 0 isn't counted, since some of the charge is in a band. If it is counted, then by HSE06's own states, at 0, −1 and −2, (0/−1) lies 0.14 eV above the valence-band top. The energy of so spread a hole depends on the cell. At its one k-point, the perfect crystal's highest filled level lies 0.15 eV below the valence-band top, and the hole gains up to 0.16 eV by exchange with itself.", "The study in r²SCAN has this doubt. By a count of its electrons it could be a donor, but no run at a positive charge gave a state that is counted. r²SCAN's valence band lies above HSE06's, and may cover a donor level. So any level near that band may be wrong, and a positive charge may be stable.", "The remaining notes are on the crystal's structure and ground state.", "At its size, the gap in r²SCAN is typically 20 to 40% too narrow, by our tests, and can be under half the real one."]}, "run_times": {"this_property": ["Our DFT code, r²SCAN single point (7 atoms, 100 k-points): 6 s on 4 vCPUs (AMD EPYC).", "Our DFT code, HSE06 single point (7 atoms, 144 k-points): 15 s on 16 vCPUs (AMD EPYC).", "Our DFT code, r²SCAN single point with band energies (7 atoms, 216 k-points, bands at 4 k-points): 6 s on 4 vCPUs (AMD EPYC).", "Our DFT code, r²SCAN DFPT Γ-point phonons, permittivity and Born charges with their ground state (7 atoms, 216 k-points, further k-points of its own for the field's response): 26 s on 16 vCPUs (AMD EPYC).", "pydefect, finite-size charge corrections, 16 runs: 2 to 3 s each on 4 vCPUs (AMD EPYC), summing to 40 s.", "Its runs, timed or not, include those on the perfect crystal, and the semilocal search for the defect's structures."]}}